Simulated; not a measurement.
{"formula": "BiSc(BO3)2", "space_group": "R-3", "property": "point defect", "of": {"defect": "Sn on Bi's site"}, "method": {"name": "DD-RSH-CAM supercell at one k-point, with the atoms held where r²SCAN left them after a search in PBEsol, and corrected for its size", "program": "VASP 6.6.1, with our DFT code for the band gap and the permittivities, and pydefect 0.10.1 for the correction", "known_error": "Seventeen donors' levels were 0.19 eV from measured ones on average, but the six deeper than 0.1 eV were 0.4 off and the worst 1.7."}, "notes": ["Charges from +1 to −1 were calculated, in a supercell of 80 atoms whose images lie 9.9 Å apart. There, at one mean-value k-point, away from Γ, VASP relaxed nine defect structures with PBEsol, and then, with r²SCAN, the best at each charge that the defect held. A relaxation stops, often at its first step in the second functional, once it is predicted to gain under 4 meV more in the first or 8 meV in the second, and that gain is counted. One that runs out of steps may have up to 50 meV left. The size correction (after Kumagai and Oba) uses a static permittivity of 19 to 22 by axis.", "Only the nearest neighbours are listed, so longer bonds may be left out.", "In our tests on nine oxides of Zn, Cd or main-group metals, DD-RSH-CAM's gap was always wider than the measured one, by 0.7 eV on average. So this gap may be too wide, and levels may lie nearer one edge or both than is given.", "The remaining notes are on the crystal's structure and ground state.", "With spin–orbit coupling a gap in r²SCAN is usually too narrow, so it needn't be nearer the real one than the gap without."], "structure": {"cell": {"a": 4.949, "c": 16.133}, "sites": [["Bi", "3a", 0, 0, 0], ["Sc", "3b", 0, 0, 0.5], ["B", "6c", 0, 0, 0.2438], ["O", "18f", 0.0341, 0.2937, 0.2448]], "relaxed_in": "r²SCAN", "starting_structure": "a calculated one, made by putting other elements into a structure from the Materials Project or the Crystallography Open Database and relaxing it with the learned potential PET-OMat"}, "values": {"host_band_gap_eV": 6.35, "stable_charges": [1, -1], "transition_levels": [{"charges": "+1/-1", "above_valence_band_eV": 3.43, "below_conduction_band_eV": 2.93}]}, "ground_state": {"method": "r²SCAN", "program": "our DFT code", "energy_above_hull_meV_per_atom": 0, "magnetic_order": "none"}, "notes_on_the_results": {"notes": ["VASP then ran DD-RSH-CAM on three of the defect's structures and on the perfect cell, with the atoms held. Those are the states that were stable in r²SCAN or might become so, and the hybrid hasn't tested any other charge. The valence-band top is the perfect cell's highest level, moved by r²SCAN's step from its k-point to the true top, and the gap of 6.4 eV is DD-RSH-CAM's by our DFT code. These values leave out spin–orbit coupling, which narrows the ground state's gap by 0.79 eV. DD-RSH-CAM's share of exact exchange falls from 100% at short range to 24% at long range, which is the inverse of the crystal's electronic permittivity, and is half way between at 0.3 Å.", "As the Fermi level rises through the gap, the defect's charge goes from +1 to −1. (+1/−1) lies 3.43 eV above the valence-band top and 2.93 eV below the conduction-band bottom. It takes more than one electron at once (negative U), and there the charge 0 lies 0.46 eV higher.", "Counting from the valence-band top, the study from r²SCAN's energies, in HSE06's gap of 5.1 eV, has (+1/−1) at 2.73 eV. That puts (+1/−1) 2.39 eV below HSE06's conduction-band bottom.", "At a charge of −1, it has 6 O at 2.48 Å, where Bi had 6 O at 2.40 Å. At a charge of +1, it has 6 O at 2.14 Å, where Bi had 6 O at 2.40 Å.", "The remaining notes are on the crystal's structure and ground state.", "Without spin–orbit coupling, a wide gap in r²SCAN of an oxide of Bi is typically within about 10% of the measured edge of absorption."]}, "run_times": {"this_property": ["Our DFT code, r²SCAN DFPT permittivity and Born charges with their ground state (10 atoms, 98 k-points, further k-points of its own for the field's response): 6 s on 16 vCPUs (AMD EPYC).", "Our DFT code, RPA@r²SCAN dielectric matrix at one q-point with its ground state (10 atoms, 4 k-points, 1,024 empty bands, 150 eV screening cutoff): 6 s on 16 vCPUs (AMD EPYC).", "Our DFT code, DD-RSH-CAM single point (10 atoms, 4×4×4 k-mesh): 13 s on 16 vCPUs (AMD EPYC).", "Our DFT code, DD-RSH-CAM's screened stand-in single point with band energies (10 atoms, 4×4×4 k-mesh, bands at 2 k-points): 24 s on 16 vCPUs (AMD EPYC).", "Our DFT code, r²SCAN single point (10 atoms, 98 k-points): 6 s on 4 vCPUs (AMD EPYC).", "Our DFT code, HSE06 single point with band energies (10 atoms, 4×4×4 k-mesh, bands at 2 k-points): 20 s on 16 vCPUs (AMD EPYC).", "Our DFT code, r²SCAN single point with band energies (10 atoms, 196 k-points, bands at 4 k-points): 7 s on 4 vCPUs (AMD EPYC).", "Our DFT code, r²SCAN DFPT Γ-point phonons, permittivity and Born charges with their ground state (10 atoms, 98 k-points, further k-points of its own for the field's response): 19 s on 16 vCPUs (AMD EPYC).", "pydefect, finite-size charge corrections, 10 runs: 2 to 3 s each on 4 vCPUs, summing to 23 s.", "Its runs, timed or not, include those on the perfect crystal, and the semilocal search for the defect's structures."]}}